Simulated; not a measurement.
{"formula": "Sr3Pd2Zn4", "space_group": "C2/m", "property": "orbital make-up of the electronic states", "method": {"name": "r²SCAN, with Löwdin's projections of the states", "program": "our DFT code", "known_error": "In our tests on 61 crystals, our DFT code and VASP agreed within 0.05 eV on a centre and 1 point on a share nine times in ten, but another choice of orbitals often changes a share by 10 to 60% of itself, and typically moves a centre by 0.1 eV, or by 0.3 for an early metal's d and 0.7 for a metal's p."}, "notes": ["Our DFT code projects the states on free atoms' orbitals, made orthogonal by Löwdin's method, and our own script averages over energy, so counts and shares are approximate.", "A shell's centre is the mean energy of the middle 80% of its filled states, over all its element's atoms, and its marks are the means around their 10% and 90% points. Its count includes its share of the bonds, so a formally empty shell has one too.", "In our tests against measurement (in arXiv:1505.05245 and arXiv:2007.11150), r²SCAN put the d states of Zn and Cd 1.6 to 3.2 eV too high.", "Energies are from the Fermi level, and states are counted down to −12 eV, or −17 for Zn 3d. A shell may have gaps between its marks, so its centre is a mean and needn't be a level. Weight in a distant band can pull a mark far out, and the centre too.", "Densities of states are of both spins, and are converged to about 5%, except beside narrow peaks and in dips. Those at the Fermi level are averaged over about 0.1 eV, so beside a steep edge they take in its tail.", "The empty d shell of Sr is projected on for the shares, and not for the counts.", "The d shell of Sr is wide enough to take in part of the neighbours' states, so its weight at the Fermi level can be too high."], "caution": "Some of these results are doubtful; see the notes after them.", "values": {"filled_shells": {"Pd 4d": {"electrons_per_atom": 9.7, "centre_eV": -2.84, "lower_mark_eV": -3.7, "upper_mark_eV": -2.3}, "Zn 3d": {"electrons_per_atom": 10.0, "centre_eV": -7.44, "lower_mark_eV": -7.7, "upper_mark_eV": -7.2}}, "states_at_the_fermi_level_per_eV_per_atom": 0.49, "mean_states_per_eV_per_atom_in_ranges_from_the_fermi_level": {"−1.5 to 0 eV": 0.36, "−0.3 to 0 eV": 0.51, "0 to 0.3 eV": 0.52, "0 to 1.5 eV": 0.62}, "shares_at_the_fermi_level_percent": {"Sr 4d": 38, "Pd 4d": 6, "Zn 3d": 1, "the rest": 56}, "states_at_the_fermi_level_per_eV_per_atom_of_its_element": {"Sr 4d": 0.56, "Pd 4d": 0.13, "Zn 3d": 0.006}}, "structure": {"cell": {"a": 11.616, "b": 4.392, "c": 8.815, "beta": 102.72}, "sites": [["Sr", "2a", 0, 0, 0], ["Sr", "4i", 0.3296, 0, 0.3406], ["Pd", "4i", 0.3909, 0, 0.7257], ["Zn", "4i", 0.0514, 0, 0.3821], ["Zn", "4i", 0.2777, 0, 0.9417]], "relaxed_in": "r²SCAN", "starting_structure": "a calculated one from the Alexandria database"}, "ground_state": {"method": "r²SCAN", "program": "our DFT code", "energy_above_hull_meV_per_atom": 16, "magnetic_order": "none"}, "notes_on_the_results": {"notes": ["Within 1.5 eV of the Fermi level the density of states, per eV and atom and averaged over about 0.1 eV, is highest (0.69) at the upper end of that range. Within 1.5 eV of the Fermi level it is lowest (0.28) at −1.25 eV.", "The rest of the states lies in shells that aren't named, such as most elements' outer s, or in no orbital, as between the atoms. At the Fermi level it is so large that the named shells are a poor description. Most metals' empty p shells aren't projected on, so their neighbours' counts and shares take in part of that weight."]}, "run_times": {"this_property": ["Our DFT code, r²SCAN single point with density of states, 2 runs (9 atoms, 324 k-points, 2,048-point k-mesh for the density of states): 46 to 50 s each on 16 vCPUs (AMD EPYC).", "Of these, the runs added for the analysis of the shells (methods run: r²SCAN) used 13 vCPU-minutes.", "Of these, the runs added for the analysis of the Fermi level (methods run: r²SCAN) used 12 vCPU-minutes.", "A calculation may also rest on runs that weren't added for it."]}}